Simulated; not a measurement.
{"formula": "FePdTeO6", "space_group": "P4_2nm", "property": "surface energy and band edges", "of": {"face": "(1 0 0)", "termination": "O, with 2 O at 0.11 Å beneath it as cut"}, "method": {"name": "r²SCAN on a slab, with HSE06 for the band edges that are marked so", "program": "dft", "known_error": "Magnets with a gap are untested, and on ten faces of other crystals ionisation energies were on average 0.8 eV too low in r²SCAN and 0.4 eV off in HSE06, and up to 1.7 and 1.1 too low."}, "notes": ["The slab was started in the crystal's magnetic order, and no other was tried at the face.", "The moments are sizes, for each element's outermost atoms, however deep those lie. Each is within a sphere whose radius is about 0.4 of its atom's shortest bond, so a change in that bond at the face changes the value by that alone.", "The cut breaks 4.6 Fe–O (1.97 Å), 4.6 Pd–O (2.06 Å) and 4.6 Te–O (1.97 Å) bonds per nm², for the two new faces together.", "The slab's atoms weren't shaken in DFT, so any distortion that orders the orbitals at the face may have been missed. In our tests with a U on six faces whose ions have a choice of orbitals, shaking lowered two surface energies, by 12 and 23%.", "The slab is bare and stoichiometric. A learned potential (PET-OMat) chose its cut and starting positions, from which r²SCAN relaxed it, with its middle held. A reconstruction may have been missed.", "The values leave out spin–orbit coupling.", "The remaining notes are on the crystal's structure and ground state.", "r²SCAN can choose the wrong magnetic order, or give one to a crystal that really has none."], "caution": "Some of these results are doubtful; see the notes after them.", "values": {"surface_energy_J_per_m2": 1.05, "ionisation_energy_eV": 7.03, "electron_affinity_eV": 6.59, "ionisation_energy_hse06_eV": 7.76, "electron_affinity_hse06_eV": 6.05, "gap_at_face_eV": 0.44, "tensile_surface_stress_averaged_over_directions_N_per_m": 1.5, "outer_atoms_move_out_from_slab_middle_A": {"O": 0.06}, "moment_within_spheres_of_topmost_atoms_μB": {"Pd": 0.42, "Fe": 3.53}, "their_moment_within_spheres_in_the_crystal_μB": {"Pd": 0.48, "Fe": 3.8}}, "structure": {"cell": {"a": 4.655, "c": 9.251}, "sites": [["Fe", "2a", 0, 0, 0], ["Pd", "2a", 0, 0, 0.3308], ["Te", "2a", 0, 0, 0.6652], ["O", "4c", 0.1864, 0.1864, 0.827], ["O", "4c", 0.1948, 0.1948, 0.5069], ["O", "4c", 0.2038, 0.2038, 0.1578]], "relaxed_in": "r²SCAN", "starting_structure": "a calculated one from the Alexandria database", "slab": {"atoms": 108, "thickness_A": 27.9, "surface_cell": {"a": 4.65, "b": 9.25, "gamma": 88.5}}}, "ground_state": {"method": "r²SCAN", "program": "dft", "energy_above_hull_meV_per_atom": 19, "magnetic_order": "antiferromagnetic", "kind_of_order_is_decided_in_this_method": false}, "notes_on_the_results": {"notes": ["In r²SCAN+U (U = 2.5 eV on Fe) the crystal has a gap of 0.19 eV. Here it's relaxed and cut without the U, which our slabs keep only for closed shells, or for magnets with a clear gap. The slab's d or f electrons may still have settled in other orbitals than the crystal's, which isn't checked directly.", "Another cut of this face gives 1.03 J/m².", "The remaining notes are on the crystal's structure and ground state.", "In its magnetic order, a distortion strains the crystal by up to 1.3% and shifts atoms by up to 0.09 Å, which is averaged out in the structure that is given.", "Without a U, the gap in r²SCAN of a compound with moments on an open d shell can be several times too narrow."]}, "run_times": {"this_property": ["The learned potential PET-OMat, first guess at the structure, which DFT may not use (36 atoms): 10 s on 4 vCPUs (Intel Xeon).", "The learned potential PET-OMat, screening and relaxations of candidate slabs, 5 runs: from 9 s (at most 96 atoms) to 9.7 min (at most 200 atoms, 8 faces) on 16 vCPUs, summing to 18 min.", "r²SCAN single point, 21 runs (spin-polarised): from 32 s (36 atoms, 112 k-points) to 9.6 min (216 atoms, 12 k-points, cell with vacuum) on 16 vCPUs, summing to 79 min.", "r²SCAN single point, 5 runs (216 atoms, spin-polarised, cell with vacuum): from 16 min (12 k-points) to 68 min (30 k-points) on 32 vCPUs (Intel Xeon), summing to 2.9 h.", "r²SCAN relaxation in a fixed cell, 12 runs (spin-polarised, cell with vacuum): from 3.2 min (108 atoms, 9 k-points, 6 steps) to 15 min (216 atoms, 6 k-points, 9 steps) on 16 vCPUs, summing to 94 min.", "r²SCAN relaxation in a fixed cell, 2 runs (216 atoms, 12 k-points, spin-polarised, cell with vacuum): 13 min (6 steps) and 41 min (12 steps) on 32 vCPUs.", "r²SCAN single point with band energies, 2 runs (216 atoms, 30 k-points, bands at 14 k-points, spin-polarised, cell with vacuum): 18 to 62 min each on 32 vCPUs.", "r²SCAN single point with band energies, 6 runs (spin-polarised): from 16 s (36 atoms, 48 k-points, bands at 1 k-point) to 23 min (180 atoms, 12 k-points, bands at 12 k-points, cell with vacuum) on 16 vCPUs, summing to 61 min.", "HSE06 single point with band energies (36 atoms, 20 k-points, bands at 4 k-points, spin-polarised): 79 s on 16 vCPUs (AMD EPYC).", "HSE06 single point, 4 runs (spin-polarised, cell with vacuum): from 7.8 min (72 atoms, 8 k-points) to 18 min (108 atoms, 4 k-points) on 16 vCPUs, summing to 50 min.", "Together these used 246 vCPU-hours.", "These runs were for 6 cuts of its faces together."]}}